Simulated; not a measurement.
{"formula": "Mn2VS6", "space_group": "C2/m", "property": "orbital make-up of the electronic states", "method": {"name": "r²SCAN+rVV10, with Löwdin's projections of the states", "program": "our DFT code", "known_error": "In our tests on 61 crystals, our DFT code and VASP agreed within 0.05 eV on a centre and 1 point on a share nine times in ten, but another choice of orbitals often changes a share by 10 to 60% of itself, and typically moves a centre by 0.1 eV, or by 0.3 for an early metal's d and 0.7 for a metal's p."}, "notes": ["Our DFT code projects the states on free atoms' orbitals, made orthogonal by Löwdin's method, and our own script averages over energy, so counts and shares are approximate.", "A shell's centre is the mean energy of the middle 80% of its filled states, over all its element's atoms, and its marks are the means around their 10% and 90% points. Its count includes its share of the bonds, so a formally empty shell has one too.", "Energies are from the Fermi level, and states are counted down to −12 eV, or −17 for V 3d and S 3p. A shell may have gaps between its marks, so its centre is a mean and needn't be a level. Weight in a distant band can pull a mark far out, and the centre too.", "Densities of states are of both spins, and are converged to about 5%, except beside narrow peaks and in dips. Those at the Fermi level are averaged over about 0.1 eV, so beside a steep edge they take in its tail.", "The rest of the states lies in shells that aren't named, such as most elements' outer s, or in no orbital, as between the atoms. Most metals' empty p shells aren't projected on, so their neighbours' counts and shares take in part of that weight.", "The remaining notes are on the crystal's structure and ground state.", "Without a U, r²SCAN+rVV10 can turn an insulating sulfide or selenide with moments into a metal, as r²SCAN did GaV₄S₈ in our tests, though most such metals had no gap in HSE06 either.", "r²SCAN+rVV10 can give a metal moments that are too large, or that the real one lacks, and can choose the wrong order."], "caution": "The crystal's structure or ground state is in some doubt; see the notes after the results.", "structure": {"cell": {"a": 15.061, "b": 3.283, "c": 6.98, "beta": 108.53}, "sites": [["Mn", "4i", 0.3358, 0, 0.6735], ["V", "2a", 0, 0, 0], ["S", "4i", 0.1663, 0, 0.0937], ["S", "4i", 0.1721, 0, 0.567], ["S", "4i", 0.4976, 0, 0.7542]], "relaxed_in": "r²SCAN+rVV10", "starting_structure": "a calculated one from the Alexandria database"}, "values": {"filled_shells": {"Mn 3d": {"electrons_per_atom": 5.3, "centre_eV": -3.46, "lower_mark_eV": -5.2, "upper_mark_eV": -1.7}, "V 3d": {"electrons_per_atom": 3.7, "centre_eV": -2.55, "lower_mark_eV": -6.6, "upper_mark_eV": -0.2}, "S 3p": {"electrons_per_atom": 4.5, "centre_eV": -3.23, "lower_mark_eV": -5.4, "upper_mark_eV": -1.1}}, "states_at_the_fermi_level_per_eV_per_atom": 0.43, "mean_states_per_eV_per_atom_in_ranges_from_the_fermi_level": {"−1.5 to 0 eV": 0.45, "−0.3 to 0 eV": 0.47, "0 to 0.3 eV": 0.3, "0 to 1.5 eV": 0.51}, "shares_at_the_fermi_level_percent": {"V 3d": 46, "S 3p": 39, "Mn 3d": 11, "the rest": 3}, "states_at_the_fermi_level_per_eV_per_atom_of_its_element": {"Mn 3d": 0.21, "V 3d": 1.81, "S 3p": 0.26}}, "ground_state": {"method": "r²SCAN+rVV10", "program": "our DFT code", "energy_above_hull_meV_per_atom": 35, "magnetic_order": "antiferromagnetic", "kind_of_order_is_decided_in_this_method": false}, "notes_on_the_results": {"notes": ["Within 1.5 eV of the Fermi level the density of states, per eV and atom and averaged over about 0.1 eV, is highest (1.15) at +1.40 eV. Within 1.5 eV of the Fermi level it is lowest (0.13) at +0.45 eV.", "The remaining notes are on the crystal's structure and ground state.", "The magnetic order is undecided, since the lowest states are too close to rank with confidence."]}, "run_times": {"this_property": ["Our DFT code, r²SCAN+rVV10 single point with density of states (18 atoms, 11×11×11 k-mesh, 21×21×21 k-mesh for the density of states, spin-polarised): 11 min on 16 vCPUs (AMD EPYC)."]}}